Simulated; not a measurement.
{"formula": "Eu", "space_group": "Im-3m", "property": "the elastic constants, and the bulk, shear and Young's moduli", "method": {"name": "small strains, starting from the crystal as relaxed in vdW-DF3-opt2", "program": "VASP 6.6.1", "run_in": "vdW-DF3-opt2", "as_run": ["VASP strained the relaxed crystal, in vdW-DF3-opt2."], "in_general": "The cell is strained slightly along each independent direction, its atoms are relaxed, and the elastic constants are read from the stresses, in the ground state's own method and magnetic order. The moduli are Hill's means for a dense polycrystal at 0 K. They say how a perfect crystal gives at first, and nothing of when it yields or breaks. Our DFT code, VASP or ABINIT gives the forces and stresses, and our own scripts fit the constants to them. Outside our DFT code they also relax the atoms, and they correct VASP's stress for its cutoff."}, "notes": ["VASP strained the relaxed crystal, in vdW-DF3-opt2."], "caution": "Some of these results are doubtful; see the notes after them.", "values": {"bulk_modulus_in_GPa": 17, "shear_modulus_in_GPa": 10, "Young's_modulus_in_GPa": 24}, "structure": {"cell": {"a": 4.26}, "sites": [["Eu", "2a", 0, 0, 0]], "relaxed_in": "vdW-DF3-opt2", "starting_structure": "a measured one from the Crystallography Open Database"}, "notes_on_the_results": {"notes": ["Elastic constants in GPa (atoms relaxed under strains of about 2%, averaged over magnetic domains): C₁₁ = 21.0, C₁₂ = 14.7, C₄₄ = 19.6.", "A polycrystal, by Hill's mean: bulk modulus 16.8 GPa, shear modulus 9.7 GPa, Young's modulus 24.4 GPa, Poisson's ratio 0.26. The crystal is so anisotropic that the mean is only a rough guide, since Reuss's and Voigt's bounds put the shear modulus between 6.4 and 13.0 GPa."]}, "run_times": {"this_calculation": ["The learned potential PET-OMat, finite-difference Hessian to precondition DFT's relaxation, 7 runs (4 atoms): 10 to 11 s each on 4 vCPUs (AMD EPYC), summing to 72 s.", "VASP, vdW-DF3-opt2 relaxation in a fixed cell for the elastic constants, 7 runs (4 atoms, 2,400 k-points, spin-polarised): from 20 min (2 steps) to 2.3 h (4 steps) on 16 vCPUs (AMD EPYC), summing to 9.4 h.", "Together these used 150 vCPU-hours."]}}